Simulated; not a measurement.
{"formula": "Ba5Ga5Sn", "space_group": "P-6m2", "property": "vacancy", "of": {"defect": "Ga vacancy", "site": ["Ga", "3k", 0.8133, 0.1867, 0.5], "charge": 0}, "method": {"name": "r²SCAN supercell, relaxed in a fixed cell", "program": "dft", "known_error": "In 25 pure metals the vacancy's energy was 0.3 eV from the measured one on average and up to 1.1 eV off; no alloy or metallic compound was checked, and of magnetic compounds only two oxides, whose O vacancies were 0.3 and 0.9 eV too high."}, "notes": ["It is in a supercell of 66 atoms that repeats every 10.5 Å.", "Its cell was run without spin, so no moment was looked for.", "In the compound the chemical potential of Ga is at most its element's, and wherever it is lower, the vacancy costs less by as much.", "An element's sites are numbered in the order in which the structure lists them.", "The values leave out spin–orbit coupling."], "values": {"formation_energy_with_its_atom_put_in_its_element_eV": 1.42, "the_same_with_no_atom_moved_eV": 1.65, "element_as": "α-Ga (space group Cmce)", "change_of_net_moment_muB": null}, "structure": {"cell": {"a": 6.06, "c": 10.848}, "sites": [["Ba", "1a", 0, 0, 0], ["Ba", "2h", "1/3", "2/3", 0.3316], ["Ba", "2i", "2/3", "1/3", 0.2055], ["Ga", "2g", 0, 0, 0.3352], ["Ga", "3k", 0.8133, 0.1867, 0.5], ["Sn", "1c", "1/3", "2/3", 0]], "relaxed_in": "r²SCAN", "starting_structure": "a calculated one from the Materials Project"}, "ground_state": {"method": "r²SCAN", "program": "dft", "energy_above_hull_meV_per_atom": 10, "magnetic_order": "none"}, "notes_on_the_results": {"notes": ["Of the sites that DFT relaxed, the cheapest is Ga2.", "Relaxing moves the nearest atoms: 4 Ga by between 0.21 Å inwards and 0.18 Å outwards. The only distance that shortens by 0.4 Å or more, to under 3.6 Å, is Ga–Ga, from 3.57 to 3.01 Å.", "The vacancy is set against the supercell relaxed without it, which lies 0.05 eV under the undistorted crystal. A learned potential (PET-OMat) gave DFT its first guesses, and found no other low minimum by pushing the atoms around this vacancy. Also relaxed: Ga1, 0.20 eV higher (its largest move is Ga's 0.21 Å). That comparison is only on the relaxation's coarser k-points."]}, "run_times": {"this_property": ["The learned potential PET-OMat, relaxations of a supercell with a vacancy (65 atoms, 2 defect positions): 41 s on 16 vCPUs (AMD EPYC).", "r²SCAN relaxation in a fixed cell, 3 runs (18 k-points): from 1.9 min (65 atoms, 6 steps) to 3.8 min (65 atoms, 7 steps) on 16 vCPUs (Intel Xeon), summing to 8.8 min.", "r²SCAN single point, 5 runs: from 13 s (11 atoms, 648 k-points) to 4.9 min (66 atoms, 108 k-points) on 16 vCPUs (Intel Xeon), summing to 11 min.", "r²SCAN single point (11 atoms, 108 k-points): 21 s on 4 vCPUs (Intel Xeon).", "Together these used 5.5 vCPU-hours.", "Its runs, timed or not, include those on the perfect crystal, but not any shared ones behind its element's energy."]}}